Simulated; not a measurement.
{"formula": "TlPuSe4", "space_group": "P4/nbm", "property": "effective masses", "method": {"name": "r²SCAN+rVV10 without spin–orbit coupling or phonons, as the bare bands' conductivity masses, averaged over each edge's carriers at 300 K", "program": "The DFT code and BoltzTraP2 26.3.1", "known_error": "We have no test on magnets or on f bands, whose masses depend strongly on the functional."}, "notes": ["A carrier's mass is the harmonic mean over directions.", "The distance to the next band is the least at one k-point, among the states within 0.1 eV of the edge.", "The masses are averaged over magnetic domains.", "The moments are held in their order, which a real crystal may have lost at 300 K. Another order, even of nearly the same energy, can halve or double a heavy mass.", "Values are capped at 50 mₑ. A heavier mass is only rough, and the interpolation's noise can make it far too light.", "In reality an actinide's 5f bands are much changed by spin–orbit coupling and by correlation, which are left out, so the figures for any edge that is made of them are only a rough guide.", "The remaining notes are on the crystal's structure and ground state.", "A partly filled 5f shell has several states in r²SCAN, and a calculation can end in one that is up to 0.1 eV per atom above the lowest, with another gap and another ranking of the magnetic orders.", "r²SCAN puts the filled 5f levels of plutonium too high and the empty ones too low, so the real gap may be much wider than r²SCAN's.", "The ground state's band edges weren't searched for again with spin–orbit coupling, so its gap with that may be too wide. The ground state's two gaps alone don't show whether spin–orbit coupling has inverted the bands.", "With spin–orbit coupling a gap in r²SCAN+rVV10 is usually too narrow, unless the bands are inverted, so it needn't be nearer the real one than the gap without.", "r²SCAN+rVV10 can choose the wrong magnetic order, or give one to a crystal that really has none."], "caution": "Some of these results are doubtful; see the notes after them.", "values": {"electron_mass_mₑ": 1.5, "electron_masses_by_direction_mₑ": {"in the ab plane": 1.0, "along c": "over 50"}, "electron_density_of_states_mass_mₑ": 3.3, "effective_density_of_conduction_states_at_300_K_per_cm3": 1.5e+20, "distance_to_the_next_conduction_band_of_its_spin_eV": 0.05, "hole_mass_mₑ": 2.1, "hole_masses_by_direction_mₑ": {"in the ab plane": 1.6, "along c": 8.5}, "hole_density_of_states_mass_mₑ": 3.4, "effective_density_of_valence_states_at_300_K_per_cm3": 1.6e+20, "distance_to_the_next_valence_band_of_its_spin_eV": 0.1}, "structure": {"origin_choice": 2, "cell": {"a": 6.286, "c": 8.224}, "sites": [["Tl", "2a", 0.25, 0.25, 0], ["Pu", "2b", 0.25, 0.25, 0.5], ["Se", "8m", 0.1151, 0.8849, 0.2882]], "relaxed_in": "r²SCAN+rVV10", "starting_structure": "a calculated one from the Alexandria database"}, "ground_state": {"method": "r²SCAN+rVV10", "program": "dft", "energy_above_hull_meV_per_atom": 21, "magnetic_order": "antiferromagnetic", "kind_of_order_is_decided_in_this_method": false}, "notes_on_the_results": {"notes": ["Spin–orbit coupling, which is left out, takes much of r²SCAN+rVV10's gap, so the real masses may be far from these, and even several times lighter.", "Electrons: 1.04 mₑ in the ab plane and 64 along c, with a harmonic mean of 1.54. Their density-of-states mass, with all bands and valleys, is 3.31 mₑ. At the edge's own wavevector, the next band of its spin lies 0.21 eV higher. Among the states within 0.1 eV of the edge, that vertical distance falls to about 0.05 eV.", "The gap of these bands, 0.27 eV, is well under HSE06's, 1.56, so their edges may be other states than the real ones, or have other shapes.", "The magnetic cell is twice as large as the crystal's primitive cell. That folds the bands, so the next band can be the same one, brought from another wavevector.", "The remaining notes are on the crystal's structure and ground state.", "The ground state's moments on plutonium are the spins alone, without the orbital moments that spin–orbit coupling brings. The real moments on plutonium, and their order, may be quite different, or they may vanish.", "The magnetic order is undecided, since the states that were compared may fill their orbitals differently."]}, "run_times": {"this_property": ["r²SCAN+rVV10 single point with band energies, 7 runs (24 atoms, 72 k-points, spin-polarised): from 78 s (bands at 2 k-points) to 10 min (bands at 320 k-points) on 16 vCPUs, summing to 35 min.", "BoltzTraP2, band interpolation and Boltzmann transport (24 atoms, 18 bands, 513 irreducible k-points): 11 s on 4 vCPUs (AMD EPYC).", "Together these used 9.3 vCPU-hours."]}}